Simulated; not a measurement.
{"formula": "Sr2Au7Ge", "space_group": "P-4m2", "property": "orbital make-up of the electronic states", "method": {"name": "r²SCAN, with Löwdin's projections of the states", "program": "our DFT code", "known_error": "In our tests on 61 crystals, our DFT code and VASP agreed within 0.05 eV on a centre and 1 point on a share nine times in ten, but another choice of orbitals often changes a share by 10 to 60% of itself, and typically moves a centre by 0.1 eV, or by 0.3 for an early metal's d and 0.7 for a metal's p."}, "notes": ["Our DFT code projects the states on free atoms' orbitals, made orthogonal by Löwdin's method, and our own script averages over energy, so counts and shares are approximate.", "A shell's centre is the mean energy of the middle 80% of its filled states, over all its element's atoms, and its marks are the means around their 10% and 90% points. Its count includes its share of the bonds, so a formally empty shell has one too.", "Energies are from the Fermi level, and states are counted down to −12 eV, or −17 for Ge 4s and Ge 4p. A shell may have gaps between its marks, so its centre is a mean and needn't be a level. Weight in a distant band can pull a mark far out, and the centre too.", "Densities of states are of both spins, and are converged to about 5%, except beside narrow peaks and in dips. Those at the Fermi level are averaged over about 0.1 eV, so beside a steep edge they take in its tail.", "The empty d shell of Sr is projected on for the shares, and not for the counts.", "The d shell of Sr is wide enough to take in part of the neighbours' states, so its weight at the Fermi level can be too high.", "These states are calculated without spin–orbit coupling, which would split Au 5d."], "caution": "Some of these results are doubtful; see the notes after them.", "structure": {"cell": {"a": 4.212, "c": 12.646}, "sites": [["Sr", "2g", 0, 0.5, 0.25], ["Au", "1a", 0, 0, 0], ["Au", "1b", 0.5, 0.5, 0], ["Au", "1c", 0.5, 0.5, 0.5], ["Au", "2g", 0, 0.5, 0.6411], ["Au", "2g", 0, 0.5, 0.8526], ["Ge", "1d", 0, 0, 0.5]], "relaxed_in": "r²SCAN", "starting_structure": "a calculated one from the Alexandria database"}, "values": {"filled_shells": {"Au 5d": {"electrons_per_atom": 9.8, "centre_eV": -4.42, "lower_mark_eV": -5.9, "upper_mark_eV": -2.7}, "Ge 4s": {"electrons_per_atom": 1.8, "centre_eV": -8.12, "lower_mark_eV": -10.1, "upper_mark_eV": -2.1}, "Ge 4p": {"electrons_per_atom": 3.0, "centre_eV": -3.25, "lower_mark_eV": -6.4, "upper_mark_eV": -0.4}}, "states_at_the_fermi_level_per_eV_per_atom": 0.32, "mean_states_per_eV_per_atom_in_ranges_from_the_fermi_level": {"−1.5 to 0 eV": 0.31, "−0.3 to 0 eV": 0.3, "0 to 0.3 eV": 0.35, "0 to 1.5 eV": 0.39}, "shares_at_the_fermi_level_percent": {"Ge 4p": 23, "Au 5d": 18, "Sr 4d": 17, "Ge 4s": 1, "the rest": 40}, "states_at_the_fermi_level_per_eV_per_atom_of_its_element": {"Sr 4d": 0.27, "Au 5d": 0.083, "Ge 4s": 0.042, "Ge 4p": 0.72}}, "ground_state": {"method": "r²SCAN", "program": "our DFT code", "energy_above_hull_meV_per_atom": 94, "magnetic_order": "none"}, "notes_on_the_results": {"notes": ["Within 1.5 eV of the Fermi level the density of states, per eV and atom and averaged over about 0.1 eV, is highest (0.44) at +0.65 eV. Within 1.5 eV of the Fermi level it is lowest (0.24) at −1.00 eV.", "The rest of the states lies in shells that aren't named, such as most elements' outer s, or in no orbital, as between the atoms. At the Fermi level it is so large that the named shells are a poor description. Most metals' empty p shells aren't projected on, so their neighbours' counts and shares take in part of that weight."]}, "run_times": {"this_property": ["Our DFT code, r²SCAN single point with density of states, 2 runs (10 atoms, 243 k-points, 1,536-point k-mesh for the density of states): 76 s to 1.7 min each on 16 vCPUs (Intel Xeon).", "Of these, the runs added for the analysis of the shells (methods run: r²SCAN) used 20 vCPU-minutes.", "Of these, the runs added for the analysis of the Fermi level (methods run: r²SCAN) used 27 vCPU-minutes.", "A calculation may also rest on runs that weren't added for it."]}}